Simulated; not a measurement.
{"formula": "Rb3Hg2Br7", "space_group": "Cmmm", "property": "effective masses", "method": {"name": "r²SCAN+rVV10 without spin–orbit coupling or phonons, as the bare bands' conductivity masses, averaged over each edge's carriers at 300 K", "program": "The DFT code and BoltzTraP2 26.3.1"}, "notes": ["A carrier's mass is the harmonic mean over directions.", "The distance to the next band is the least at one k-point, among the states within 0.1 eV of the edge.", "Spin–orbit coupling on its heavy atoms can change the masses markedly.", "Coordinates of k are in the reciprocal axes of the conventional cell."], "caution": "Some of these results are doubtful; see the notes after them.", "structure": {"cell": {"a": 5.652, "b": 26.739, "c": 5.468}, "sites": [["Rb", "2a", 0, 0, 0], ["Rb", "4i", 0, 0.1804, 0], ["Hg", "4j", 0, 0.395, 0.5], ["Br", "2c", 0.5, 0, 0.5], ["Br", "4i", 0, 0.4024, 0], ["Br", "4j", 0, 0.0965, 0.5], ["Br", "4j", 0, 0.2949, 0.5]], "relaxed_in": "r²SCAN+rVV10", "starting_structure": "a calculated one from the Alexandria database"}, "values": {"electron_mass_mₑ": 0.29, "electron_masses_by_direction_mₑ": {"along a": 0.23, "along c": 0.29, "along b": 0.38}, "electron_density_of_states_mass_mₑ": 0.28, "effective_density_of_conduction_states_at_300_K_per_cm3": 3.7e+18, "conduction_bottom_at": "Γ", "distance_to_the_next_conduction_band_eV": 1.74, "hole_mass_mₑ": 1.0, "hole_masses_by_direction_mₑ": {"along c": 0.4, "along b": 2.5, "along a": 11}, "hole_density_of_states_mass_mₑ": 2.9, "effective_density_of_valence_states_at_300_K_per_cm3": 1.3e+20, "valence_top_at": "near k = (0.37, 0, 0.5)", "distance_to_the_next_valence_band_eV": 0.12}, "ground_state": {"method": "r²SCAN+rVV10", "program": "dft", "energy_above_hull_meV_per_atom": 55, "magnetic_order": "none"}, "notes_on_the_results": {"notes": ["The gap of these bands, 0.23 eV, is well under HSE06's with spin–orbit coupling, 0.66, so a light band's mass is probably too light.", "The remaining notes are on the crystal's structure and ground state.", "The crystal's strongest bonds, judged by their lengths, formed layers before its relaxation, and now form a three-dimensional network.", "In r²SCAN+rVV10, a gap as narrow as this crystal's is often half the real one, or less."], "on_the_method": {"known_error": "These bands' gap is far from HSE06's, which our tests don't cover, and a light band's mass can then be off by a factor of two or more."}}, "run_times": {"this_property": ["r²SCAN+rVV10 single point with band energies, 6 runs (12 atoms, 60 k-points): from 8 s (bands at 35 k-points) to 70 s (bands at 186 k-points) on 16 vCPUs, summing to 2.6 min.", "r²SCAN+rVV10 single point with band energies (12 atoms, 60 k-points, bands at 1 k-point): 16 s on 4 vCPUs (Intel Xeon).", "BoltzTraP2, band interpolation and Boltzmann transport (12 atoms, 4 bands, 528 irreducible k-points): 9 s on 4 vCPUs (AMD EPYC).", "Together these used 43 vCPU-minutes."]}}